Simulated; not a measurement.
{"fragment": "N2H4", "formula": "H4N2", "covered_by": "I*, 6 in the cell, or 5.4 a nm²", "face": "Mo(321)", "about": "Part of a network of reactions for the thermal atomic layer deposition of Mo on itself. The slab was cut from the crystal at rev-vdW-DF2's lattice (a = 3.149 Å), and is 8.2 Å thick, with its lowest 45% of atoms held. It has narrow (110) terraces, between close-packed steps. In rev-vdW-DF2's tests of this slab with Cl, CO and an adatom, a finer k-mesh than the energies' moved an energy of adsorption by up to 0.02 eV (0.9%), a wider cell (where the site was the same) by 0.010 eV (0.5%), and more held layers by 0.007 eV (0.4%), where the percentages are of those energies' mean size.", "method": "Plane-wave PAW DFT in our DFT code. rev-vdW-DF2 made the structures and vibrations, from starts that learned potentials proposed, and r²SCAN+rVV10, optB88-vdW and RPBE are single points on those structures. optB88-vdW is close kin to rev-vdW-DF2, so their agreement shows little. RPBE has no dispersion, so it binds large fragments too weakly, to the slab and to each other. A star marks what is adsorbed. Energies are electronic, with no zero-point energy unless they say so. PET-MAD ran with D3 dispersion. The slab is Mo66, with its lowest 30 atoms held, in a cell of 1.11 nm² by 25 Å, with a dipole correction. Its k-mesh is 2×2 shifted for structures and 3×3 for energies, which are extrapolated from a Gaussian smearing of 0.2 eV. Each energy had a search for lower electronic states. rev-vdW-DF2's also tested for a magnet, and the other methods have spin only where it found one. In a bond or a structure the slab's atoms are marked (s) and the layer's (l), and z is from the slab's highest atom under the layer alone. Atoms count as bonded within 1.22 times the sum of their covalent radii plus 0.1 Å, and hollows of different stacking aren't told apart. Wavenumbers are with the slab held still, so by the reduced mass the stretch of a bond to one of its atoms is too low, by up to about half where that atom is much the lighter. The layer is held still too, so the stretch of a heavy atom's bond to one of its light atoms can be several times too low. The layer's copies are spectators, and whatever the equation names is added to them. Every structure has that same count, which stay whole on the slab but are arranged anew, and its energy is taken against the layer alone, as its own search arranged it, which needn't be the lowest way. What is added can squeeze the spectators into the rest of a small cell, which can cost more than on a wide face at this coverage. Only a metal atom that is added, bare or in a complex, may bond to spectators, and not if one of its ligands is their like. Any other bond to one counts as another species, and so as another step. Whether such a layer would form, or last at a process's temperature, isn't tested here.", "the_layer_alone_in_rev-vdW-DF2": {"copies_by_their_bonds": {"I to 3 Mo": 3, "I to 2 Mo": 3}}, "known_errors": ["Against 9 binding energies of H, O and small molecules on Ru, Rh and Ir, derived from measurements, the mean absolute error was 0.33 eV (29% of the mean size) in rev-vdW-DF2, 0.49 (43%) in r²SCAN+rVV10, 0.33 (29%) in optB88-vdW and 0.29 (25%) in RPBE. In rev-vdW-DF2, all of them were too strong. RPBE's error is mostly that of NH₃ and two alkanes, which it binds too weakly or not at all. In rev-vdW-DF2, 7 differences between them of over 0.2 eV (0.61 on average) were 25% off, and 100% had the right sign. So rev-vdW-DF2 missed our pass mark (0.2 eV and 25%, with differences under 50% off and 85% right in sign). Trends between faces are barely tested. No measured case had a halogen, a precursor or a large ligand, or was on Mo or a compound.", "That check is of clean faces. Among spectators only two values were checked, water's binding among O on Ru and CO's barrier to burning among O on Rh (with 0.44 of a layer, against the measured 0.5), and the mean absolute error was 0.18 eV (20% of the mean size) in rev-vdW-DF2, 0.33 (37%) in r²SCAN+rVV10, 0.18 (21%) in optB88-vdW and 0.27 (30%) in RPBE. These are too few for a pass.", "A lower arrangement may exist. A fragment that is no step's reactant has seldom had such a start.", "Of 161 random states and tops on covered faces, a search twice as long from another seed found one lower by over 0.1 eV for 29 (18%), by 1.12 eV at most, and only a higher one for 25. It found one for 1 of the 2 that had none.", "In 14 random cases with no spin in the narrower cells, VASP's r²SCAN+rVV10 gave the saddles' heights over their two ends within 0.008 eV of this program's on average (1.0% of their mean size), and 0.04 eV at worst."], "search": "The learned potential PET-MAD relaxed 68 starts, and then 32 changes to the lowest. Another learned potential relaxed the lowest again. DFT relaxed 4 of the proposed structures.", "reaction": "N2H4(g) → N2H4*", "its_energy_eV": {"covered": {"rev-vdW-DF2": -1.28, "r²SCAN+rVV10": -1.41, "optB88-vdW": -1.3, "RPBE": -0.28, "range": "1.13 eV, 106% of their mean size (0.13 eV without RPBE)", "signs": "agree"}, "clean": {"rev-vdW-DF2": -1.87, "r²SCAN+rVV10": -2.05, "optB88-vdW": -1.85, "RPBE": -1.14}}, "rise_from_the_clean_face_eV": {"rev-vdW-DF2": 0.59, "r²SCAN+rVV10": 0.65, "optB88-vdW": 0.55, "RPBE": 0.86, "range": "0.31 eV, 47% of their mean size (0.10 eV without RPBE)", "signs": "agree"}, "in_rev-vdW-DF2": {"bonded": "N to 1 Mo (×2)", "bonded_on_the_clean_face": "N to 1 Mo (×2)", "bonds_to_the_slab_Å": {"N1–Mo(s)": [2.23], "N4–Mo(s)": [2.33]}, "own_bonds_Å": {"N1–H2": 1.03, "N1–H3": 1.03, "N1–N4": 1.46, "N4–H5": 1.03, "N4–H6": 1.03}, "bader_charge_e": 0.04, "bader_charges_e": {"N1": -0.76, "H2": 0.38, "H3": 0.39, "N4": -0.74, "H5": 0.38, "H6": 0.38}, "work_function_eV": {"the_layer_alone": 4.39, "with_it": 4.22}, "wavenumbers_cm-1": "152 181 241 325 412 484 546 926 1097 1124 1155 1349 1513 1531 3181 3198 3252 3301", "to_the_nearest_spectators_Å": ["H2–I(l) 2.60", "H3–I(l) 2.66", "H6–I(l) 2.78"], "structure_Å": "N1 0.00 0.00 1.24; H2 0.68 0.11 2.01; H3 -0.49 -0.90 1.35; N4 -1.00 1.06 1.33; H5 -0.64 1.76 1.99; H6 -1.87 0.67 1.72; Mo(s) 0.81 0.16 -0.84; Mo(s) -1.14 2.03 -0.79; I(l) 2.30 2.05 2.62; I(l) -2.69 -1.98 2.39; I(l) -4.09 2.29 1.32"}, "run_times": ["a search for a fragment's layers with the learned potential PET-MAD (78 atoms): 1,413 s on 16 vCPUs (AMD EPYC).", "anneals by molecular dynamics, and relaxations with a learned potential, and not DFT (72 atoms): 88 s on one shared H100.", "relaxations with a learned potential, and not DFT, 2 runs (72 to 78 atoms): 1 s each on one shared H100.", "rev-vdW-DF2 relaxation of a slab in our DFT code, 8 runs (72 to 78 atoms): 94 to 342 s each on 16 vCPUs (AMD EPYC, Intel Xeon).", "rev-vdW-DF2 single point on a slab in our DFT code, with a search for lower electronic states, 3 runs (72 to 78 atoms): 29 to 505 s each on 16 vCPUs (AMD EPYC).", "a search for a fragment's poses with the learned potential PET-MAD (72 atoms): 180 s on 16 vCPUs (AMD EPYC).", "a search for a fragment's poses among spectators with the learned potential PET-MAD (78 atoms): 163 s on 16 vCPUs (AMD EPYC).", "r²SCAN+rVV10 single point on a slab in our DFT code, with a search for lower electronic states, 2 runs (72 to 78 atoms): 238 to 375 s each on 16 vCPUs (AMD EPYC, Intel Xeon).", "optB88-vdW single point on a slab in our DFT code, with a search for lower electronic states, 2 runs (72 to 78 atoms): 90 to 130 s each on 16 vCPUs (AMD EPYC, Intel Xeon).", "RPBE single point on a slab in our DFT code, with a search for lower electronic states, 2 runs (72 to 78 atoms): 64 to 70 s each on 16 vCPUs (AMD EPYC).", "rev-vdW-DF2 force constants of an adsorbate by finite differences in our DFT code (78 atoms): 1,777 s on 16 vCPUs (Intel Xeon)."]}